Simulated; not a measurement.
{"property": "formation energy and charge levels of a defect in a 2D semiconductor or insulator", "host": "monolayer MoSe₂ (2H)", "formula": "MoSe2", "defect": "Y on a site of Mo beside a vacancy on a site of Se", "symbol": "Y_Mo–v_Se", "series": ["Atoms on a site of Mo, beside a vacancy on a site of Se, in monolayer MoSe₂, with what is put in changing", "Monolayers with Y on the site of a cation beside a vacancy on the site of an anion, with the host changing"], "method": "Plane-wave PAW DFT in our DFT code, on a free-standing monolayer that repeats only in its plane, with no symmetry and no vibrations. r²SCAN+rVV10 made 76 rough relaxations in a cell of 48 sites at one k-point, from different sites, remade bonds, random moves and net spins, and from the lowest neutral shapes among 120 relaxations in the learned potential PET-MAD and in another. r²SCAN+rVV10 relaxed the lowest few at each charge in the main cell of 108 sites at Γ, and HSE06, which has no dispersion here, relaxed the lowest few of those, and each charge's shape at the next. r²SCAN+rVV10 also tried HSE06's lowest. rev-vdW-DF2 relaxed only r²SCAN+rVV10's lowest, or failing that HSE06's. Each of these three functionals has its own lattice, which is held. Forces were brought under 0.025 eV/Å. The charges from −2 to +2 were tried. The screened hybrid is a single point on HSE06's structure. It is r²SCAN with a share of exact exchange that follows the sheet's calculated screening, from 6% at short range to 100% at long range. Spin–orbit coupling is only in the values that name it, which are single points with any moment along the normal. Each listed charge's lowest state in the main cell was tested by our DFT code's search for lower electronic states. A charged cell is corrected to a lone defect by our own form of the dielectric-slab correction (after Komsa and others, Phys. Rev. X 4, 031044), with r²SCAN+rVV10's static polarisabilities and the far atoms' potentials.", "lab_check_and_known_error": "This kind missed its lab check for levels, sites and ionisation energies, and passed it for the type of doping. The levels were measured by tunnelling in Mo and W dichalcogenides on substrates, while these sheets are free, and are themselves uncertain by 0.1 to 0.35 eV. With spin–orbit shifts added, HSE06's one-electron levels missed 21 measured depths by 0.30 eV on average (14% of the gap, against a mark of 10%), mostly by being shallower, and ordered 87% of clearly different pairs rightly. Its charge transition levels missed 12 by 0.29 eV (15%), the screened hybrid's by 0.27 (14%), and both ordered only 55% rightly. HSE06 had the measured type of doping in 24 of 26 cases, and the site, shape or spin in 10 of 14, some of them measured on thicker crystals, and two hosts' ionisation energies missed by 3% on average. Before doubtful measurements were set aside those were 25 of 29, 10 of 15 and, for three hosts, 6%. No formation energy was checked against a measurement. In r²SCAN+rVV10, and mostly in Mo and W dichalcogenides, a cell about twice as large moved formation energies and levels by 0.02 eV on average (under 1% of the mean energy or gap), though a shallow carrier's can move by 0.2. In that functional VASP repeated 49 formation energies to 0.02 eV on average (0.7% of their mean size), and 99 levels to under 0.01 eV (0.3% of the gap). In 59 cases from across this kind, a search with three times the starts found an HSE06 state that was over 0.1 eV lower (4% of a typical gap) at 10 of 195 charges, by up to 0.85 eV, though at none in a Mo or W dichalcogenide.", "definitions": "A defect counts as named while its guests stay near their sites and no other atom leaves its own by most of a bond. Other defects of the same atoms, such as swaps, weren't searched in full. Charge transition levels are thermodynamic, between the lowest shapes and spins found at each charge, and include the weakly screened energy of charging a sheet in vacuum. Of the band gaps, only the screened hybrid's and G₀W₀'s have that energy too, so a level just beyond another method's edge (a negative depth) can be inside a free sheet's gap. The screened hybrid's depths can be a few tenths of an eV too large, as its gap is mostly wider than G₀W₀'s and lacks spin–orbit coupling. A substrate or a dielectric would narrow the gap, and make donors and acceptors shallower. A carrier spreads over the cell if its mean weight on the outer half of the atoms is over 60% of that on all. A charge that is only such a carrier isn't counted, and a method that doesn't hold a charge has no value for its levels. A defect that is positive at mid-gap acts as a donor, and one that is negative as an acceptor, while a neutral one may still be a deep trap. There two charges are given where a level lies within 0.1 eV, and a neutral defect's spread carrier counts as given up. The screening length is 2π times the in-plane polarisability. One-electron levels are Kohn–Sham eigenvalues above that method's valence band, aligned by the far atoms with no charge correction. They're among the ten bands on either side of the last filled one, less those that spread over the cell. Without spin or spin–orbit coupling each holds two electrons. HSE06's solid reservoirs have r²SCAN+rVV10's cells, which are scaled to its own minimum unless they hold layers, chains or molecules. In a limit that is rich in one of the host's elements, the monolayer sets the other's, and no further compound is considered. A method in which the monolayer is unstable against its elements has no such limits. Heights count from the bent sheet, and nearest atoms are in Å from the defect's middle, with z along the normal. Moments are Hirshfeld's. A small v is a vacancy.", "notes": ["Y_Mo–v_Se(+1) has another spin within 0.05 eV in HSE06, so its spin is undecided.", "Y_Mo–v_Se(+1) has opposed moments in HSE06, which favours them, so it may be a broken-symmetry stand-in for the true spin state. Its largest moment is 1.0 μB there, and 0.8 in r²SCAN+rVV10.", "Y_Mo–v_Se(0) has opposed moments in HSE06, which favours them, so it may be a broken-symmetry stand-in for the true spin state. Its largest moment is 1.1 μB there, and 0.9 in r²SCAN+rVV10.", "Y_Mo–v_Se(-1) has opposed moments in HSE06, which favours them, so it may be a broken-symmetry stand-in for the true spin state. Its largest moment is 1.1 μB there, and 0.9 in r²SCAN+rVV10.", "Y_Mo–v_Se(-2) has opposed moments in HSE06, which favours them, so it may be a broken-symmetry stand-in for the true spin state. Its largest moment is 1.1 μB there, and 0.9 in r²SCAN+rVV10.", "Y_Mo–v_Se(-2) ended with other moments in rev-vdW-DF2 than it started with.", "In r²SCAN+rVV10 the level to the charge +2 lies well inside the valence band, and isn't listed."], "host_values": {"lattice_constants_Å": {"HSE06": [3.281], "r²SCAN+rVV10": [3.304], "rev-vdW-DF2": [3.304]}, "bonds_in_HSE06_Å": {"Mo–Se": [2.51]}, "band_gap_eV": {"HSE06": 1.98, "screened hybrid": 2.44, "r²SCAN+rVV10": 1.57, "rev-vdW-DF2": 1.49, "r²SCAN+rVV10 with spin–orbit coupling": 1.46, "G₀W₀ from r²SCAN, on HSE06's structure": 2.18}, "valence_band_from_the_vacuum_eV": {"HSE06": -5.72, "screened hybrid": -5.99, "r²SCAN+rVV10": -5.58, "rev-vdW-DF2": -5.53, "r²SCAN+rVV10 with spin–orbit coupling": -5.48}, "static_screening_length_in_r²SCAN+rVV10_Å": 49.5, "carriers_trapped_by_the_perfect_sheet": {"about": "In the same cells and methods, the sheet with no defect was searched for a pair of holes or of electrons that traps itself, from joined atoms and broken bonds, and in HSE06 for a single carrier, from a few distortions. A positive depth means that they are lower trapped than in the band, and a negative one that the state is metastable. No barrier to trapping was calculated, and none of this was checked against a measurement.", "states": [{"carriers": "an electron", "structure_in_HSE06": "No bond is made or broken. The largest moment is 0.53 μB, on Mo.", "transition": "(0/-1)", "below_the_conduction_band_eV": {"HSE06": -0.29, "screened hybrid": -0.07}}]}, "formation_energy_eV_per_formula_unit": {"HSE06": -2.31, "r²SCAN+rVV10": -2.05, "rev-vdW-DF2": -1.85}}, "formation_energy_when_neutral_eV": {"from hcp Y, bcc Mo and solid Se (P3_121)": {"HSE06": 2.46, "r²SCAN+rVV10": 2.23, "rev-vdW-DF2": 2.39}, "on the two limits": "They are lower bounds, since a guest's own compounds with the host's elements may form first, which can raise them by several eV.", "Mo-rich, with Y from hcp Y": {"HSE06": 1.31, "r²SCAN+rVV10": 1.21, "rev-vdW-DF2": 1.47}, "Se-rich, with Y from hcp Y": {"HSE06": 0.15, "r²SCAN+rVV10": 0.18, "rev-vdW-DF2": 0.54}}, "energy_to_part_it_into_its_two_neutral_defects_eV": {"HSE06": 0.86, "r²SCAN+rVV10": 0.75, "rev-vdW-DF2": 0.69}, "charge_with_the_Fermi_level_at_mid_gap": {"HSE06": "-1", "screened hybrid": "0 or -1", "r²SCAN+rVV10": "0 or -1", "rev-vdW-DF2": "-1"}, "charges_stable_within_the_gap": {"HSE06": [0, -1, -2], "screened hybrid": [1, 0, -1, -2]}, "charge_transition_levels": [{"transition": "(+1/0)", "from_the_vacuum_eV": {"HSE06": -5.74, "screened hybrid": -5.74, "r²SCAN+rVV10": -5.72, "rev-vdW-DF2": -5.63, "r²SCAN+rVV10 with spin–orbit coupling": -5.7}, "above_the_valence_band_eV": {"HSE06": -0.01, "screened hybrid": 0.25, "r²SCAN+rVV10": -0.14, "rev-vdW-DF2": -0.1, "r²SCAN+rVV10 with spin–orbit coupling": -0.22}, "below_the_conduction_band_eV": {"HSE06": 1.99, "screened hybrid": 2.19, "r²SCAN+rVV10": 1.71, "rev-vdW-DF2": 1.59, "r²SCAN+rVV10 with spin–orbit coupling": 1.68}}, {"transition": "(0/-1)", "from_the_vacuum_eV": {"HSE06": -4.84, "screened hybrid": -4.84, "r²SCAN+rVV10": -4.86, "rev-vdW-DF2": -4.89, "r²SCAN+rVV10 with spin–orbit coupling": -4.85}, "above_the_valence_band_eV": {"HSE06": 0.88, "screened hybrid": 1.14, "r²SCAN+rVV10": 0.72, "rev-vdW-DF2": 0.64, "r²SCAN+rVV10 with spin–orbit coupling": 0.63}, "below_the_conduction_band_eV": {"HSE06": 1.1, "screened hybrid": 1.29, "r²SCAN+rVV10": 0.85, "rev-vdW-DF2": 0.85, "r²SCAN+rVV10 with spin–orbit coupling": 0.83}}, {"transition": "(-1/-2)", "from_the_vacuum_eV": {"HSE06": -3.91, "screened hybrid": -3.93, "r²SCAN+rVV10": -3.94, "rev-vdW-DF2": -4.05, "r²SCAN+rVV10 with spin–orbit coupling": -3.93}, "above_the_valence_band_eV": {"HSE06": 1.81, "screened hybrid": 2.06, "r²SCAN+rVV10": 1.64, "rev-vdW-DF2": 1.48, "r²SCAN+rVV10 with spin–orbit coupling": 1.55}, "below_the_conduction_band_eV": {"HSE06": 0.16, "screened hybrid": 0.38, "r²SCAN+rVV10": -0.07, "rev-vdW-DF2": 0.01, "r²SCAN+rVV10 with spin–orbit coupling": -0.09}}], "agreement_of_the_methods": "HSE06, r²SCAN+rVV10 and rev-vdW-DF2 agree on the sign of the formation energy from the elements, and span 0.23 eV, or 9% of the largest. HSE06, screened hybrid, r²SCAN+rVV10 and rev-vdW-DF2 agree on its charge at mid-gap, though a level lies close to there. From the vacuum, the 4 functionals' (+1/0) levels span 0.11 eV, or 6% of HSE06's gap. From the vacuum, the 4 functionals' (0/-1) levels span 0.05 eV, or 3% of HSE06's gap. From the vacuum, the 4 functionals' (-1/-2) levels span 0.14 eV, or 7% of HSE06's gap.", "states": [{"charge": 1, "method": "HSE06", "net_spin_μB": 0, "structure": "One Y lies 0.40 Å along the normal and 0.24 Å sideways from a site of Mo, with 6 Se at 2.71 (×2), 2.81, 2.83 (×2) and 3.55 Å and 6 Mo at 3.32, 3.35, 3.42 (×2) and 3.60 (×2) Å. A site of Se is empty, and around it Mo–Mo is 3.26 Å, against 3.28 Å in the perfect sheet. The two sites are 2.52 Å apart. The sheet bends by 0.2 Å across the cell.", "largest_moments_μB": ["Mo 0.99", "Mo -0.67", "Mo -0.41", "Mo -0.40", "Mo 0.31", "Se 0.08", "Y 0.07"], "Bader_charges_e": ["Y +1.76"], "one_electron_levels_in_the_gap_eV": {"HSE06": ["0.69: up, empty, 65% on Mo, 30% on Se, 5% on Y", "0.90: up, empty, 61% on Mo, 31% on Se, 8% on Y", "1.50: up, empty, 68% on Mo, 28% on Se", "1.70: up, empty, 65% on Mo, 33% on Se", "1.91: up, empty, 58% on Mo, 38% on Se", "0.66: down, empty, 59% on Mo, 34% on Se, 7% on Y", "0.94: down, empty, 61% on Mo, 31% on Se, 7% on Y", "1.50: down, empty, 66% on Mo, 29% on Se, 5% on Y", "1.77: down, empty, 66% on Mo, 30% on Se", "1.97: down, empty, 66% on Mo, 32% on Se"], "r²SCAN+rVV10 with spin–orbit coupling": ["0.23: empty", "0.27: empty", "0.41: empty", "0.45: empty", "0.98: empty", "1.03: empty", "1.20: empty", "1.24: empty", "1.37: empty"]}, "charge_correction_eV": 0.71, "nearest_atoms": ["Y -0.02 -0.83 0.39", "Se 1.67 -2.03 -1.51", "Se -1.69 -2.07 -1.52", "Se 1.87 -2.11 1.85", "Se -1.89 -2.16 1.83", "Se 0.01 0.97 -1.81", "Mo 1.66 1.97 -0.23", "Mo -1.60 2.04 -0.32", "Se -2.96 0.83 1.49", "Se 3.14 0.88 1.56", "Se -1.56 3.69 1.52", "Se 1.60 3.70 1.54", "Mo 3.37 -1.09 0.04", "Mo 1.72 -3.96 0.11", "Mo -1.71 -4.00 0.11", "Mo -3.40 -1.16 0.00"], "next_states_found": [{"higher_by_eV": {"HSE06": 0.02}, "net_spin_μB": 2, "structure": "One Y lies 0.37 Å along the normal and 0.23 Å sideways from a site of Mo, with 6 Se at 2.71 (×2), 2.81 (×2), 2.84 and 3.60 Å and 6 Mo at 3.32, 3.36, 3.41, 3.43, 3.58 and 3.60 Å. A site of Se is empty, and around it Mo–Mo is 3.25 Å, against 3.28 Å in the perfect sheet. The two sites are 2.51 Å apart. The sheet bends by 0.2 Å across the cell. Its moments are opposed (a broken-symmetry state), so this isn't a true gap between multiplets."}, {"higher_by_eV": {"HSE06": 0.03}, "net_spin_μB": 4, "structure": "One Y lies 0.21 Å along the normal and 0.13 Å sideways from a site of Mo, with 5 Se at 2.71 (×2) and 2.76 (×3) Å and 6 Mo at 3.38 (×2), 3.40 (×2) and 3.51 (×2) Å. A site of Se is empty, and around it Mo–Mo is 3.29 Å, against 3.28 Å in the perfect sheet. The two sites are 2.51 Å apart."}]}, {"charge": 0, "method": "HSE06", "net_spin_μB": 1, "structure": "One Y lies 0.24 Å along the normal and 0.23 Å sideways from a site of Mo, with 5 Se at 2.73 (×2) and 2.79 (×3) Å and 6 Mo at 3.27 (×2), 3.40 (×2) and 3.58 (×2) Å. A site of Se is empty, and around it Mo–Mo is 3.27 Å, against 3.28 Å in the perfect sheet. The two sites are 2.51 Å apart.", "largest_moments_μB": ["Mo 1.06", "Mo -1.02", "Mo 0.44", "Mo 0.39", "Mo -0.34", "Mo 0.33", "Mo 0.09"], "Bader_charges_e": ["Y +1.75"], "one_electron_levels_in_the_gap_eV": {"HSE06": ["1.02: up, empty, 62% on Mo, 31% on Se, 8% on Y", "1.57: up, empty, 68% on Mo, 29% on Se", "1.83: up, empty, 67% on Mo, 29% on Se", "0.86: down, empty, 66% on Mo, 28% on Se, 6% on Y", "1.16: down, empty, 60% on Mo, 32% on Se, 8% on Y", "1.75: down, empty, 68% on Mo, 29% on Se", "1.85: down, empty, 65% on Mo, 33% on Se"], "r²SCAN+rVV10 with spin–orbit coupling": ["0.41: empty", "0.52: empty", "0.64: empty", "1.14: empty", "1.24: empty", "1.27: empty", "1.34: empty"]}, "nearest_atoms": ["Y 0.00 -0.83 0.21", "Se -1.72 -2.06 -1.60", "Se 1.72 -2.07 -1.60", "Se 1.84 -2.10 1.78", "Se -1.84 -2.09 1.78", "Mo -1.64 1.96 -0.25", "Mo 1.63 1.97 -0.26", "Se 0.00 1.00 -1.87", "Se 3.10 0.86 1.52", "Se -3.12 0.87 1.53", "Se -1.58 3.68 1.53", "Se 1.58 3.68 1.54", "Mo -1.73 -3.96 0.07", "Mo -3.38 -1.10 -0.01", "Mo 1.72 -3.97 0.07", "Mo 3.38 -1.11 -0.01"], "next_states_found": [{"higher_by_eV": {"HSE06": 0.08}, "net_spin_μB": 3, "structure": "One Y lies 0.27 Å along the normal and 0.22 Å sideways from a site of Mo, with 5 Se at 2.72 (×2) and 2.79 (×3) Å and 6 Mo at 3.25 (×2), 3.39 (×2) and 3.57 (×2) Å. A site of Se is empty, and around it Mo–Mo is 3.13 Å, against 3.28 Å in the perfect sheet. The two sites are 2.52 Å apart."}, {"higher_by_eV": {"HSE06": 0.25}, "net_spin_μB": 5, "structure": "One Y lies 0.24 Å along the normal and 0.17 Å sideways from a site of Mo, with 5 Se at 2.72 (×2) and 2.77 (×3) Å and 6 Mo at 3.37 (×2), 3.41 (×2) and 3.54 (×2) Å. A site of Se is empty, and around it Mo–Mo is 3.49 Å, against 3.28 Å in the perfect sheet. The two sites are 2.51 Å apart."}]}, {"charge": -1, "method": "HSE06", "net_spin_μB": 0, "structure": "One Y lies 0.20 Å along the normal and 0.18 Å sideways from a site of Mo, with 5 Se at 2.71 (×2), 2.76 (×2) and 2.78 Å and 6 Mo at 3.31 (×2), 3.38 (×2) and 3.50 (×2) Å. A site of Se is empty, and around it Mo–Mo is 3.26 Å, against 3.28 Å in the perfect sheet. The two sites are 2.52 Å apart.", "largest_moments_μB": ["Mo 1.12", "Mo -1.11", "Mo -0.27", "Mo 0.27", "Mo -0.10", "Mo 0.10", "Mo 0.07"], "Bader_charges_e": ["Y +1.73"], "one_electron_levels_in_the_gap_eV": {"HSE06": ["0.12: up, filled, 61% on Mo, 33% on Se, 6% on Y", "0.27: up, filled, 66% on Mo, 29% on Se, 5% on Y", "1.16: up, empty, 60% on Mo, 32% on Se, 8% on Y", "1.76: up, empty, 66% on Mo, 31% on Se", "1.95: up, empty, 66% on Mo, 32% on Se", "0.12: down, filled, 61% on Mo, 33% on Se, 6% on Y", "0.27: down, filled, 66% on Mo, 29% on Se, 5% on Y", "1.16: down, empty, 60% on Mo, 32% on Se, 8% on Y", "1.76: down, empty, 66% on Mo, 30% on Se", "1.95: down, empty, 66% on Mo, 33% on Se"], "r²SCAN+rVV10 with spin–orbit coupling": ["0.06 (×2): filled", "0.23 (×2): filled", "0.67 (×2): empty", "1.30 (×2): empty", "1.43 (×2): empty"]}, "charge_correction_eV": 0.72, "nearest_atoms": ["Y 0.00 -0.86 0.16", "Se 1.73 -2.04 -1.63", "Se -1.73 -2.05 -1.63", "Se 1.83 -2.06 1.77", "Se -1.83 -2.06 1.77", "Mo -1.62 2.00 -0.25", "Mo 1.63 2.00 -0.26", "Se 0.00 1.04 -1.88", "Se -3.10 0.88 1.51", "Se 3.10 0.88 1.51", "Se 1.58 3.71 1.54", "Se -1.58 3.71 1.54", "Mo 1.66 -3.94 0.06", "Mo -1.66 -3.94 0.06", "Mo 3.37 -1.10 -0.02", "Mo -3.37 -1.10 -0.01"], "next_states_found": [{"higher_by_eV": {"HSE06": 0.09}, "net_spin_μB": 2, "structure": "One Y lies 0.20 Å along the normal and 0.15 Å sideways from a site of Mo, with 5 Se at 2.71 (×2), 2.74, 2.76 and 2.80 Å and 6 Mo at 3.33 (×2), 3.36, 3.39 and 3.48 (×2) Å. A site of Se is empty, and around it Mo–Mo is 3.21 Å, against 3.28 Å in the perfect sheet. The two sites are 2.51 Å apart."}, {"higher_by_eV": {"HSE06": 0.23}, "net_spin_μB": 4, "structure": "One Y lies 0.22 Å along the normal and 0.14 Å sideways from a site of Mo, with 5 Se at 2.70 (×2), 2.75 (×2) and 2.77 Å and 6 Mo at 3.40 (×4) and 3.47 (×2) Å. A site of Se is empty, and around it Mo–Mo is 3.47 Å, against 3.28 Å in the perfect sheet. The two sites are 2.52 Å apart."}]}, {"charge": -2, "method": "HSE06", "net_spin_μB": 1, "structure": "One Y lies 0.13 Å along the normal and 0.15 Å sideways from a site of Mo, with 5 Se at 2.70, 2.72, 2.74 and 2.76 (×2) Å and 6 Mo at 3.26, 3.31, 3.33, 3.42, 3.45 and 3.50 Å. A site of Se is empty, and around it Mo–Mo is 3.25 Å, against 3.28 Å in the perfect sheet. The two sites are 2.51 Å apart.", "largest_moments_μB": ["Mo 1.09", "Mo -0.84", "Mo 0.30", "Mo 0.28", "Mo 0.07", "Y 0.06"], "Bader_charges_e": ["Y +1.72"], "one_electron_levels_in_the_gap_eV": {"HSE06": ["0.02: up, filled, 70% on Mo, 28% on Se", "0.23: up, filled, 57% on Mo, 36% on Se, 7% on Y", "0.31: up, filled, 68% on Mo, 28% on Se", "0.56: up, filled, 57% on Mo, 35% on Se, 8% on Y", "1.82: up, empty, 65% on Mo, 32% on Se", "0.09: down, filled, 68% on Mo, 29% on Se", "0.39: down, filled, 62% on Mo, 31% on Se, 7% on Y", "0.44: down, filled, 61% on Mo, 32% on Se, 7% on Y", "1.28: down, empty, 60% on Mo, 32% on Se, 7% on Y"], "r²SCAN+rVV10 with spin–orbit coupling": ["0.03: filled", "0.10: filled", "0.17: filled", "0.29: filled", "0.34: filled", "0.44: filled", "0.51: filled", "0.77: empty", "1.39: empty"]}, "charge_correction_eV": 2.91, "nearest_atoms": ["Y 0.02 -0.87 0.08", "Se -1.77 -2.05 -1.67", "Se 1.71 -2.04 -1.70", "Se 1.78 -2.03 1.77", "Se -1.83 -2.04 1.73", "Mo 1.62 1.96 -0.22", "Mo -1.63 2.00 -0.27", "Se -0.01 1.06 -1.90", "Se -3.11 0.88 1.50", "Se 3.12 0.91 1.54", "Se -1.59 3.71 1.53", "Se 1.57 3.71 1.54", "Mo 3.33 -1.03 -0.03", "Mo 1.65 -3.91 0.03", "Mo -1.70 -3.92 0.03", "Mo -3.39 -1.09 -0.03"], "next_states_found": [{"higher_by_eV": {"HSE06": 0.21}, "net_spin_μB": 3, "structure": "One Y lies 0.14 Å along the normal and 0.13 Å sideways from a site of Mo, with 5 Se at 2.69, 2.71, 2.74 (×2) and 2.76 Å and 6 Mo at 3.31, 3.33, 3.42 (×2), 3.44 and 3.48 Å. A site of Se is empty, and around it Mo–Mo is 3.47 Å, against 3.28 Å in the perfect sheet. The two sites are 2.51 Å apart."}]}], "run_times": ["r²SCAN+rVV10 single point in our DFT code (48 atoms): 16 s on 4 vCPUs (AMD EPYC).", "r²SCAN+rVV10 rough relaxations of the search, up to eight in turn, in our DFT code, 20 runs (47 atoms): 64 to 1,791 s each on 4 vCPUs (AMD EPYC 9755).", "relaxations with a learned potential, and not DFT (47 atoms): 8 s on one shared H100.", "relaxations with the learned potential PET-MAD, and not DFT (47 atoms): 73 s on 16 vCPUs (AMD EPYC).", "r²SCAN+rVV10 single point in our DFT code, 6 runs (107 to 108 atoms): 37 to 165 s each on 16 vCPUs (AMD EPYC, AMD EPYC 9755, Intel Xeon 6975P-C).", "r²SCAN+rVV10 relaxation in our DFT code, 15 runs (107 atoms): 116 to 567 s each on 16 vCPUs (AMD EPYC 9755, Intel Xeon 6975P-C, Intel Xeon Platinum 8124M).", "HSE06 single point in our DFT code (108 atoms): 18 s on one H200.", "HSE06 relaxation in our DFT code, 16 runs (107 atoms): 18 to 52 s each on one H100.", "HSE06 search for a lower electronic state in our DFT code, 5 runs (107 atoms): 43 to 56 s each on one H100.", "r²SCAN+rVV10 search for a lower electronic state in our DFT code, 6 runs (107 atoms): 453 to 3,972 s each on 16 vCPUs (AMD EPYC 9755, Intel Xeon 6975P-C).", "screened hybrid single point in our DFT code (108 atoms): 23 s on one H200.", "screened hybrid single point with a search for a lower electronic state in our DFT code, 4 runs (107 atoms): 104 to 164 s each on one H100.", "rev-vdW-DF2 single point in our DFT code (108 atoms): 30 s on 16 vCPUs (AMD EPYC).", "rev-vdW-DF2 relaxation with a search for a lower electronic state in our DFT code, 4 runs (107 atoms): 353 to 525 s each on 16 vCPUs (AMD EPYC 9755, Intel Xeon 6975P-C).", "r²SCAN+rVV10 spin–orbit single point in our DFT code (108 atoms): 14 s on one H200.", "r²SCAN+rVV10 spin–orbit single point with a search for a lower electronic state in our DFT code, 4 runs (107 atoms): 47 to 56 s each on one H100."]}